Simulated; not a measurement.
{"formula": "C10H23NO4", "space_group": "P-1", "property": "orbital make-up of the electronic states", "method": {"name": "r²SCAN+rVV10, with Löwdin's projections of the states", "program": "our DFT code", "known_error": "In our tests on 61 crystals, our DFT code and VASP agreed within 0.05 eV on a centre and 1 point on a share nine times in ten, but another choice of orbitals often changes a share by 10 to 60% of itself, and typically moves a centre by 0.1 eV, or by 0.3 for an early metal's d and 0.7 for a metal's p."}, "notes": ["Our DFT code projects the states on free atoms' orbitals, made orthogonal by Löwdin's method, and our own script averages over energy, so counts and shares are approximate.", "A shell's centre is the mean energy of the middle 80% of its filled states, over all its element's atoms, and its marks are the means around their 10% and 90% points. Its count includes its share of the bonds, so a formally empty shell has one too.", "What a shell has below the lowest energy that is counted, as in the 2s bands of N, O and F, is left out, so its count can be short.", "Energies are from the valence-band top, and states are counted down to −12 eV. A shell may have gaps between its marks, so its centre is a mean and needn't be a level. Weight in a distant band can pull a mark far out, and the centre too.", "The shares of the highest filled and the lowest empty state are means over any states that are degenerate with them. Those within 0.3 eV can differ, since a flatter band nearby can outweigh that state.", "The rest of the states lies in shells that aren't named, such as most elements' outer s, or in no orbital, as between the atoms.", "The remaining notes are on the crystal's structure and ground state.", "In a crystal of molecules, the gap in r²SCAN+rVV10 was typically 35 to 45% narrower than by G₀W₀ in our tests."], "structure": {"cell": {"a": 6.2, "b": 7.812, "c": 11.969, "alpha": 80.99, "beta": 84.3, "gamma": 84.71}, "sites": [["C", "2i", 0.0207, 0.1415, 0.2715], ["C", "2i", 0.1246, 0.6847, 0.8945], ["C", "2i", 0.1514, 0.6761, 0.5052], ["C", "2i", 0.204, 0.7178, 0.3891], ["C", "2i", 0.256, 0.6131, 0.7064], ["C", "2i", 0.3082, 0.67, 0.582], ["C", "2i", 0.353, 0.8808, 0.7703], ["C", "2i", 0.4151, 0.7554, 0.3484], ["C", "2i", 0.4275, 0.2498, 0.5758], ["C", "2i", 0.4806, 0.2927, 0.4599], ["H", "2i", -0.0121, 0.6055, 0.8988], ["H", "2i", -0.0117, 0.6422, 0.5368], ["H", "2i", 0.0295, 0.8313, 0.1177], ["H", "2i", 0.0198, 0.9218, 0.6423], ["H", "2i", 0.0816, 0.0465, 0.2161], ["H", "2i", 0.0838, 0.792, 0.9426], ["H", "2i", 0.0834, 0.7186, 0.3292], ["H", "2i", 0.1414, 0.2349, 0.27], ["H", "2i", 0.1269, 0.5242, 0.7223], ["H", "2i", 0.1821, 0.2685, 0.8882], ["H", "2i", 0.1862, 0.5836, 0.1527], ["H", "2i", 0.2668, 0.6062, 0.9252], ["H", "2i", 0.2621, 0.2243, 0.6081], ["H", "2i", 0.2882, 0.9876, 0.8154], ["H", "2i", 0.3042, 0.0707, 0.0239], ["H", "2i", 0.3566, 0.3354, 0.0218], ["H", "2i", 0.3887, 0.8717, 0.0487], ["H", "2i", 0.3993, 0.5493, 0.7459], ["H", "2i", 0.3569, 0.3031, 0.4006], ["H", "2i", 0.4018, 0.9298, 0.6823], ["H", "2i", 0.4306, 0.5928, 0.1086], ["H", "2i", 0.4569, 0.7849, 0.2576], ["H", "2i", 0.4887, 0.8081, 0.8119], ["O", "2i", 0.0579, 0.2601, 0.8409], ["O", "2i", 0.2606, 0.9551, 0.0613], ["O", "2i", 0.321, 0.5091, 0.1447], ["O", "2i", 0.3896, 0.2715, 0.9582], ["N", "2i", 0.1782, 0.7608, 0.7735]], "relaxed_in": "r²SCAN+rVV10", "starting_structure": "a measured one from the Crystallography Open Database"}, "values": {"filled_shells": {"C 2p": {"electrons_per_atom": 3.0, "centre_eV": -4.71, "lower_mark_eV": -8.6, "upper_mark_eV": -1.3}, "H 1s": {"electrons_per_atom": 0.6, "centre_eV": -5.38, "lower_mark_eV": -8.7, "upper_mark_eV": -3.2}, "O 2p": {"electrons_per_atom": 5.1, "centre_eV": -2.53, "lower_mark_eV": -6.7, "upper_mark_eV": -0.1}, "N 2p": {"electrons_per_atom": 2.4, "centre_eV": -6.07, "lower_mark_eV": -7.9, "upper_mark_eV": -3.6}}, "shares_within_0.3_eV_of_the_valence_band_top_percent": {"O 2p": 96, "H 1s": 1, "C 2p": 1, "the rest": 1}, "shares_within_0.3_eV_of_the_conduction_band_bottom_percent": {"C 2p": 86, "H 1s": 2, "N 2p": 1, "the rest": 10}, "shares_of_the_highest_filled_state_percent": {"O 2p": 97, "H 1s": 1, "C 2p": 1, "the rest": 1}, "shares_of_the_lowest_empty_state_percent": {"C 2p": 83, "H 1s": 3, "N 2p": 1, "the rest": 12}}, "ground_state": {"method": "r²SCAN+rVV10", "program": "our DFT code", "energy_above_hull_meV_per_atom": 107, "magnetic_order": "none"}, "notes_on_the_results": {"notes": ["The remaining notes are on the crystal's structure and ground state.", "Its volume ends 6% smaller than in the measured structure from which it began. The calculation leaves out thermal and zero-point expansion."]}, "run_times": {"this_property": ["Our DFT code, r²SCAN+rVV10 single point with density of states (76 atoms, 48 k-points, 360-point k-mesh for the density of states): 2.5 min on 16 vCPUs (AMD EPYC)."]}}